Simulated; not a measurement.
{"formula": "Rh2CuAl", "space_group": "Fm-3m", "property": "relaxed structure and formation energy", "method": {"name": "r²SCAN", "program": "dft", "known_error": "On alloys and other crystals with few anions or none in our tests, it missed measured formation enthalpies by 0.05 eV per atom and volumes by 1.5% on average. Its competing phases and elements may have used any of our builds. Put on one zero, their energies agreed within 0.13 meV per atom in nine of ten, but about one magnetic run in fifty ended in another state."}, "notes": ["A learned potential took the relaxation's first steps, and DFT finished it. No distortion of lower symmetry was looked for, except any that an order of spins or orbitals brings, so the crystal may be unstable against one.", "The hull is built from a list of measured and predicted phases of these elements, in the same method. Most of those were relaxed by a learned potential and then loosely by DFT, which in a few left the potential's cell as it was.", "In our tests the cohesive energies of 22 transition metals missed by 0.4 eV per atom on average, and a compound carries its elements' errors in proportion.", "The states at the Fermi level are averaged over about 0.1 eV.", "The formation energy is relative to fcc Rh, fcc Cu and fcc Al.", "Our list of phases has no other structure of this formula, so none was compared.", "The relaxed crystal is itself among the listed phases, one from the Materials Project."], "values": {"formation_energy_eV_per_atom": -0.57, "energy_above_hull_meV_per_atom": 41, "cohesive_energy_eV_per_atom": 5.16, "band_gap_eV": 0.0, "states_at_fermi_level_per_eV_per_atom": 0.81, "unenhanced_sommerfeld_coefficient_mJ_per_K2_per_mol_of_atoms": 1.91, "density_g_per_cm3": 9.49, "volume_Å3_per_atom": 12.96, "magnetic_order": "none", "dimensions_of_bonding": 3, "is_polar": false, "nearest_neighbours_Å": {"Rh–Al": 2.56, "Rh–Cu": 2.56}, "neighbours": {"Rh": "4 Al at 2.56 Å, 4 Cu at 2.56 Å and 6 Rh at 2.96 Å", "Cu": "8 Rh at 2.56 Å and 6 Al at 2.96 Å", "Al": "8 Rh at 2.56 Å and 6 Cu at 2.96 Å"}, "lowest_mixture_of_other_formulas": [{"formula": "Rh4CuAl3", "space_group": "R-3m", "share_of_atoms": 0.667, "formation_energy_eV_per_atom": -0.917, "structure_is_by_analogy": true}, {"formula": "Cu", "share_of_atoms": 0.167}, {"formula": "Rh", "share_of_atoms": 0.167}], "energy_above_that_mixture_meV_per_atom": 41}, "structure": {"cell": {"a": 5.919}, "sites": [["Rh", "8c", 0.25, 0.25, 0.25], ["Cu", "4a", 0, 0, 0], ["Al", "4b", 0.5, 0.5, 0.5]], "relaxed_in": "r²SCAN", "before_relaxation": {"source": "a calculated one from the Alexandria database", "space_group": "Fm-3m", "cell": {"a": 5.985}, "sites": [["Rh", "8c", 0.25, 0.25, 0.25], ["Cu", "4a", 0, 0, 0], ["Al", "4b", 0.5, 0.5, 0.5]]}}, "notes_on_the_results": {"notes": ["No lower state came from starting with parallel or opposed spins."]}, "run_times": {"relaxation_and_ground_state": ["The learned potential PET-MAD, first guess at the structure, which DFT may not use (4 atoms): 13 s on 4 vCPUs (AMD EPYC).", "r²SCAN single point, 11 runs: from 5 s (4 atoms, 6×6×6 k-mesh, spin-polarised) to 15 s (8 atoms, 432 k-points, spin-polarised, light settings) on 4 vCPUs (AMD EPYC), summing to 95 s.", "r²SCAN relaxation, 2 runs (4 atoms, 5 steps): 7 s (9×9×9 k-mesh) and 13 s (16×16×16 k-mesh) on 4 vCPUs (AMD EPYC).", "r²SCAN single point with band energies (4 atoms, 1,024 k-points, bands at 145 k-points): 8 s on 4 vCPUs (AMD EPYC).", "Together these used 9.1 vCPU-minutes."]}}